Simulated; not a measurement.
{"formula": "C10H12CdN4O4", "space_group": "P-1", "property": "point defect", "of": {"defect": "C vacancy", "site": ["C", "2i", 0.456, 0.4723, 0.7907]}, "method": {"name": "r²SCAN+rVV10 supercell at one k-point, searched from several starting structures in PBEsol, corrected for its size, and set against HSE06's band edges", "program": "VASP 6.6.1, with our DFT code for the band edges and the permittivity, and pydefect 0.10.1 for the correction"}, "notes": ["Only the nearest neighbours are listed, so longer bonds may be left out.", "The remaining notes are on the crystal's structure and ground state.", "The gap in r²SCAN+rVV10 is typically 20 to 30% too narrow, by our tests."], "caution": "Some of these results are doubtful; see the notes after them.", "values": {"stable_charges": null, "transition_levels": null, "formation_energy_with_fermi_level_at_valence_band_top_eV": null, "formation_energy_with_fermi_level_in_mid_gap_eV": null}, "structure": {"cell": {"a": 5.011, "b": 6.731, "c": 10.36, "alpha": 74.21, "beta": 84.81, "gamma": 68.72}, "sites": [["Cd", "1a", 0, 0, 0], ["C", "2i", 0.0427, 0.0159, 0.4304], ["C", "2i", 0.0324, 0.0615, 0.669], ["C", "2i", 0.2157, 0.133, 0.3636], ["C", "2i", 0.3647, 0.319, 0.9058], ["C", "2i", 0.456, 0.4723, 0.7907], ["O", "2i", 0.133, 0.2934, 0.8931], ["O", "2i", 0.4786, 0.7725, 0.9891], ["N", "2i", 0.0842, 0.0047, 0.2141], ["N", "2i", 0.2334, 0.1225, 0.2355], ["H", "2i", 0.1632, 0.1607, 0.6626], ["H", "2i", 0.3289, 0.6403, 0.7959], ["H", "2i", 0.3246, 0.2211, 0.3983], ["H", "2i", 0.3483, 0.1813, 0.1542], ["H", "2i", 0.3183, 0.5534, 0.2013], ["H", "2i", 0.5922, 0.5469, 0.3049]], "relaxed_in": "r²SCAN+rVV10", "starting_structure": "a measured one from the Crystallography Open Database"}, "ground_state": {"method": "r²SCAN+rVV10", "program": "our DFT code", "energy_above_hull_meV_per_atom": 179, "magnetic_order": "none"}, "notes_on_the_results": {"notes": ["Charges from +4 to −2 were calculated, in a supercell of 93 atoms whose images lie 9.7 Å apart. There, at one mean-value k-point, away from Γ, VASP relaxed 22 defect structures with PBEsol, and then, with r²SCAN+rVV10, the best at each charge that the defect held. A relaxation stops, often at its first step in the second functional, once it is predicted to gain under 4 meV more in the first or 8 meV in the second, and that gain is counted. One that runs out of steps may have up to 50 meV left. The size correction (after Kumagai and Oba) uses a static permittivity of 3.1 to 4.7 by axis. Of three sites it is on the one that is lowest at a charge of 0, by 1.66 and 2.38 eV in PBEsol. Its other charges were started only there, and on another site its levels may differ. Of the five sites that C has, only three were calculated.", "The band edges are HSE06's, by our DFT code, 4.9 eV apart. Aligned by the mean electrostatic potential, HSE06's valence-band top lies 0.38 eV below r²SCAN+rVV10's, and its conduction-band bottom 0.42 eV above r²SCAN+rVV10's, whose gap is 4.13 eV with the supercell's settings. Unless it is said below, a deep level stays put while those edges move, so its depth changes by that edge's shift.", "The defect's levels aren't settled, since at a charge of +1 the whole cell rearranged. Started from the same rearrangement, the perfect supercell gains nothing that matters in PBEsol, so the rearrangement is the defect's own, and reaches too far for this cell.", "The study goes on without counting those runs of the defect, so none of the numbers below is settled. That leaves no calculated state at a charge of +1, though one there may be stable. It may lie far lower, so any formation energy below may be far too high, and any charge beyond those that were calculated is a guess. As the Fermi level rises through the gap, the defect's charge goes from +2 to 0. (+2/0) isn't settled: at a charge of +1, a state that holds its electron may be missing. Whatever that state's energy, the charges +2 and 0 cross 0.90 eV above the valence-band top and 4.03 eV below the conduction-band bottom. The charge of 0 may not be stable at all, since the state at a charge of +1 may lie lower.", "At a charge of 0, one H atom nearby moves 2.4 Å, into the empty site, and then has 1 H at 0.75 Å, while one other H atom moves 1.5 Å away from the site, and 4 atoms have between them formed 1 H–H bond of 0.75 Å and 1 C–H bond of 1.11 Å. At a charge of +2, one H atom nearby moves 2.3 Å, into the empty site, and then has 1 H at 0.76 Å, while 2 other H atoms move 1.3 to 1.8 Å, and 4 atoms have between them formed 1 H–H bond of 0.76 Å and 1 H–O bond of 0.97 Å.", "Formation energy, not settled: 0.81 eV with the Fermi level in mid-gap (−0.98 eV at the valence-band top and 0.81 eV at the conduction-band bottom), with a chemical potential, counted from the element at 0 K, of 0.00 eV for C, in equilibrium with elemental C, solid CdO from the Materials Project, solid NH₄CH₂O₂N from the Materials Project and solid Cd(OH)₂ from the Materials Project. By these energies the crystal can't form from H₂, N₂ and O₂ at 1000 K and 1 bar (−0.71 eV for H, −1.03 eV for N and −1.10 eV for O), so, of the growths that its competing phases allow, the one that needs the least of those gases is taken, whether or not it is the best. Where the energy is below zero, the defect would form until it had moved the Fermi level. These energies put the crystal 179 meV per atom above its competing phases of other formulas, so it is taken as level with them, which narrows the chemical potentials' range or fixes them.", "At a charge of +1 at least one starting structure didn't settle, or rearranged the whole cell, and is left out.", "These further numbers aren't settled. A state at a charge of +1 isn't counted, since the whole cell rearranged. If it is counted, then by r²SCAN+rVV10's own states, at +2, +1 and 0, the metastable (+2/+1) lies 2.06 eV below the conduction-band bottom, and the uncounted state at a charge of +1 misses being stable by 1.98 eV.", "The remaining notes are on the crystal's structure and ground state.", "Its volume ends 7% smaller and its cell's b ends 7% shorter than in the measured structure from which it began. The calculation leaves out thermal and zero-point expansion."], "on_the_method": {"known_error": "This sort of defect wasn't checked systematically, but donors' levels deeper than 0.1 eV were 0.4 eV from measured ones on average, and anion vacancies' 0.6 eV; formation energies were 0.5 eV off for Schottky and Frenkel pairs, nearly all in halides, and a like calculation of neutral oxygen vacancies was 0.8 eV off."}}, "run_times": {"this_property": ["Our DFT code, r²SCAN single point (31 atoms, 30 k-points): 12 s on 4 vCPUs (AMD EPYC).", "Our DFT code, r²SCAN single point (31 atoms, 144 k-points): 13 s on 16 vCPUs (AMD EPYC).", "Our DFT code, r²SCAN single point with band energies, 2 runs (31 atoms, 30 k-points): 7 s (bands at 29 k-points) and 16 s (bands at 129 k-points) on 16 vCPUs (AMD EPYC).", "Our DFT code, HSE06 single point with band energies (31 atoms, 24 k-points, bands at 1 k-point): 2.2 min on 16 vCPUs (Intel Xeon).", "Our DFT code, r²SCAN single point with band energies (31 atoms, 72 k-points, bands at 4 k-points): 10 s on 16 vCPUs (Intel Xeon).", "Our DFT code, r²SCAN DFPT Γ-point phonons, permittivity and Born charges with their ground state (31 atoms, 30 k-points, further k-points of its own for the field's response): 81 s on 16 vCPUs (Intel Xeon).", "pydefect, finite-size charge corrections, 20 runs: 2 to 4 s each on 4 vCPUs, summing to 49 s.", "Its runs, timed or not, include those on the perfect crystal, and any on an element, but not those behind its hull of competing phases."]}}